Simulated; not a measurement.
{"subject": "A step of wet etching: the Si–H bond of Si(SiH₃)F₂–H, attacked in water by peracetic acid with HF, as an oxidant, with 3 further water molecules", "context": "The cluster is a free molecule that stands for one site of silicon, with no lattice to hold it. The etchant is met in mixtures of HF, H₂O₂ and acetic acid. Clusters and etchants are crossed systematically, so this needn't be a workable etch, and one step's rate isn't a film's etch rate.", "cluster_smiles": "F[Si:1](F)([SiH3])[H:2]", "etchant_smiles": "[OH:3][O:4]C(C)=O.F", "numbered_atoms": "1 is the centre, 2 leaves it, and 3 or an atom like it attacks, and parts from 4. Protons on N, O, S and halogens are free to move, so the names are of the starting forms.", "total_charge": 0, "method": {"search": "A learned potential (OrbMol-v2), with a correction for the solvent that we fitted to DFT, searched at random for the complexes, intermediates and saddles, with protons passing directly or by way of the other molecules. It kept only paths on which the named etchant breaks the named bond, though a water may bind the centre too, and which leave the cluster's other bonds whole. So an attack by another of the molecules, on another bond or on a capping group may be faster. Most of that search ran on a quicker network that we taught to copy the potential, which then refined the lowest. All structures are closed shells, so no path by way of radicals, or of the solid's own electrons and holes, was searched.", "structures_and_vibrations": "B3LYP-D4 in PySCF, in a C-PCM continuum of water with SMD's radii (but at least 2 Å for metals), then converged the lowest candidates, followed each saddle downhill to both its ends by relaxations in short steps, and gave the vibrations, by differences of its forces. Its basis is def2-SVP on H to F, and def2-TZVP on heavier atoms without the main groups' f functions, with diffuse functions on N, chalcogens and halogens. Every structure, vibration and energy here is from DFT or beyond. ", "energies": "Final energies are single points by PySCF, in the def2-TZVPD basis with density fitting, in SMD's continuum of water at 25 °C, with SMD18's radii for Br and I and at least 2 Å for each metal. Elements past Kr have def2's scalar-relativistic core potentials, and there is no other relativity, no spin–orbit coupling and no counterpoise correction. The second continuum is C-PCM, with 1.2 times the van der Waals radii (1.32 Å for H, and at least 2.4 Å for metals) and no surface tensions. The values in a vacuum are on the same structures. There most ions with two or more negative charges don't bind their last electrons, which only the basis holds in. CCSD(T) is a composite estimate of its basis limit in a vacuum, with ωB97M-V's solvation energy added: Hartree–Fock in quadruple zeta, MP2's correlation extrapolated from triple and quadruple zeta (both by PySCF), and Psi4's DLPNO-CCSD(T) less its local MP2 in triple zeta, with its normal cut-offs, but for a tight one on pairs and looser ones on triples. The bases are jun-cc-pV(n+d)Z for H, B to F and Al to Cl, cc-pwCVnZ for the d block, and aug-cc-pwCVnZ less its highest diffuse shell for the heavier p block, with core potentials from Cu on. The d block's outer cores and the heavier p block's d shells are correlated, and other cores are frozen. On 14 small reactions of ours, the local approximation was 0.014 eV (0.6% of their mean size) from canonical CCSD(T) on average, and at most 0.04 eV (3%), and bound every complex a little too weakly.", "charges_and_bond_orders": "Charges, Wiberg's bond orders (both in intrinsic atomic orbitals) and frontier levels are ωB97M-V's in SMD. Atoms are numbered by their lines in that point's own structure, and angles are in degrees.", "free_energies": "A free energy adds to each method's energy the zero-point and thermal terms of a rigid rotor and harmonic oscillator, with Grimme's free-rotor entropy for soft modes, at 1 mol/L. Each state is the lowest arrangement that was found for it, with no symmetry number or entropy of conformers, so values are for one bond. Changes of conformer and of hydrogen bonds, the moves of protons away from an intermediate's centre or within the reactants' and products' complexes, and a metal's uptake of water are all taken to be fast.", "barriers_and_rates": "The barrier is the largest rise in free energy along the path, from the separate reactants, their complex, or any intermediate that is reached before that rise's top. B3LYP-D4, with estimated thermal terms, judges which minima off the path are so reached. But where such a minimum seemed deep enough to raise the barrier, and its way in lay within about 30 kJ/mol of that top, ωB97M-V at 25 °C settles it for all methods. Every method's barrier is along the path that is lowest by ωB97M-V, which needn't be its own lowest. Rates are Eyring's, with no tunnelling or recrossing. The continuum is that of pure water at 25 °C at every temperature, which is a rough stand-in for a hot or concentrated bath, and its own entropy is counted in the energy. Bringing molecules together costs a gas's entropy here, so a barrier from the separate reactants probably grows too fast with temperature, by roughly 15 kJ/mol in 100 K, and these rates give no reliable activation energy."}, "known_errors": "These calculations missed their check against measurements, in every method. On 31 measured rates of molecules in water, ωB97M-V's barriers are 13 kJ/mol (17%) off on average, which is over a hundredfold in rate. It orders 49 of 53 clearly different pairs of molecules' rates rightly, but its differences are about as far off as the measured ones are large. Against 19 etch rates of Si, Ge and their compounds, each taken as one site's barrier, it's 27 kJ/mol (30%) off, and orders only 16 of 21 clear pairs rightly, so it doesn't predict selectivities. Its 22 activation energies are 30 kJ/mol (51%) too low on average. No molecule tested an oxidation, fluoride's attack on Si, or any bond of Si or Ge but Si–O, and nothing tested HfO₂, ZrO₂, a low-k film or any III–V compound but AlN. For Si–Si and Si–H bonds, ωB97M-V's barriers are 4 kJ/mol (5%) off on average against five etch rates of silicon, in baths with no oxidant. In our oxidations by peroxides, ωB97M-V is on average 14 kJ/mol (about 12% of the barrier) above CCSD(T) at 100 highest saddles whose O–O is over 1.7 Å, by up to 49, but on average level with it at 292 shorter ones. So a barrier with a long O–O is probably too high, and its choice between two mechanisms with unlike O–O lengths is unreliable. The products' complex is the lowest oxidised form that was found, which may lie further steps beyond the last saddle. In our own tests, three new searches in place of the one, with an earlier and less thorough way of following them up, moved 102 barriers by 4 kJ/mol (6%) on average, 13 of them by over 10, and by at most 26. Converging and vibrating the structures again in a triple-zeta basis on every atom moved 21 smaller cases' barriers by 1.2 kJ/mol (1.4%) on average, and by at most 4. The forces leave out the grid's response. Adding it, on a finer grid, moved 34 structures' free energies by 0.3 kJ/mol on average (0.4% of a typical barrier), and by at most 3.", "separate_reactants": {"about": "The zero of every level is the cluster alone at 1 mol/L, and the etchant together with its waters at 1 mol/L, each in the continuum. That leaves out the coming together of C₂H₄O₃ and HF from a dilute bath, whose free energy is +7 kJ/mol by ωB97M-V at 1 mol/L, from three waters round each.", "cluster": {"centre": "Si2", "centre's_charge": 1.35, "centre's_neighbours": [{"atoms": "Si2–H5", "group": "H, which leaves", "length_ang": 1.476, "bond_order": 0.89, "charge": -0.18}, {"atoms": "Si2–F1", "group": "F", "length_ang": 1.621, "bond_order": 0.63, "charge": -0.59, "hydrogen_bonds_accepted": 0, "angle_from_the_leaving_atom": 107}, {"atoms": "Si2–F3", "group": "F", "length_ang": 1.621, "bond_order": 0.63, "charge": -0.59, "hydrogen_bonds_accepted": 0, "angle_from_the_leaving_atom": 107}, {"atoms": "Si2–Si4", "group": "SiH₃", "length_ang": 2.346, "bond_order": 0.95, "charge": 0.35, "angle_from_the_leaving_atom": 119}], "highest_filled_eV": -10.514, "lowest_empty_eV": 1.002}, "etchant_with_its_waters": {"molecules": "C₂H₄O₃ + HF + 3 H₂O", "highest_filled_eV": -11.069}}, "mechanism": "oxidation in several steps", "lowest_path_found": [{"point": "the reactants' complex", "molecules": "C₂H₄O₃ + Si₂H₄F₂ + HF + 3 H₂O", "free_energy_at_25_C_kJ_per_mol": {"ωB97M-V": 19.3, "PBE0-D3(BJ)": 23.9, "r²SCAN-D4": 21.6, "LC-ωPBE-D3(BJ)": 20.2, "ωB97M-V in C-PCM": 18.8}, "energy_without_thermal_terms_by_ωB97M-V_kJ_per_mol": -31.1, "centre": "Si2", "centre's_charge": 1.31, "centre's_neighbours": [{"atoms": "Si2–H5", "group": "H, which leaves", "length_ang": 1.469, "bond_order": 0.88, "charge": -0.18}, {"atoms": "Si2–F1", "group": "F", "length_ang": 1.633, "bond_order": 0.6, "charge": -0.6, "hydrogen_bonds_accepted": 0, "angle_from_the_leaving_atom": 105}, {"atoms": "Si2–F3", "group": "F", "length_ang": 1.63, "bond_order": 0.61, "charge": -0.59, "hydrogen_bonds_accepted": 0, "angle_from_the_leaving_atom": 106}, {"atoms": "Si2–Si4", "group": "SiH₃", "length_ang": 2.341, "bond_order": 0.95, "charge": 0.35, "angle_from_the_leaving_atom": 124}]}, {"point": "saddle 1", "what": "Between the two ends of its descents, Si2–O6 forms, H18 moves from O6 to O14, H22 moves from F11 to O13 and H28 moves from O14 to F11.", "unstable_mode_per_cm": "437i", "that_mode_mostly_changes": ["O14–H18", "O6–H18"], "free_energy_at_25_C_kJ_per_mol": {"ωB97M-V": 35.6, "PBE0-D3(BJ)": 32.2, "r²SCAN-D4": 24.0, "LC-ωPBE-D3(BJ)": 33.0, "ωB97M-V in C-PCM": 43.0}, "energy_without_thermal_terms_by_ωB97M-V_kJ_per_mol": -12.7, "note": "By ωB97M-V, with the thermal terms, it lies under a neighbouring minimum, and so is no barrier from that side.", "centre": "Si2", "centre's_charge": 1.3, "centre's_neighbours": [{"atoms": "Si2–H5", "group": "H, which leaves", "length_ang": 1.476, "bond_order": 0.86, "charge": -0.19}, {"atoms": "Si2–F1", "group": "F", "length_ang": 1.678, "bond_order": 0.53, "charge": -0.64, "hydrogen_bonds_accepted": 0, "angle_from_the_leaving_atom": 96}, {"atoms": "Si2–F3", "group": "F", "length_ang": 1.654, "bond_order": 0.57, "charge": -0.58, "hydrogen_bonds_accepted": 1, "angle_from_the_leaving_atom": 114}, {"atoms": "Si2–Si4", "group": "SiH₃", "length_ang": 2.35, "bond_order": 0.94, "charge": 0.33, "angle_from_the_leaving_atom": 128}, {"atoms": "Si2–O6", "group": "OH(O)", "length_ang": 2.051, "bond_order": 0.32, "charge": -0.41, "hydrogen_bonds_accepted": 0, "angle_from_the_leaving_atom": 78}], "other_changing_bonds": [{"atoms": "O6–H18", "length_ang": 1.194, "bond_order": 0.43}, {"atoms": "F11–H22", "length_ang": 1.104, "bond_order": 0.44}, {"atoms": "O13–H22", "length_ang": 1.253, "bond_order": 0.38}, {"atoms": "O14–H18", "length_ang": 1.223, "bond_order": 0.4}]}, {"point": "intermediate 1", "what": "an adduct", "molecules": "Si₂C₂H₇O₃F₂⁻ + HF + H₃O⁺ + 2 H₂O", "free_energy_at_25_C_kJ_per_mol": {"ωB97M-V": 36.7, "PBE0-D3(BJ)": 33.7, "r²SCAN-D4": 24.6, "LC-ωPBE-D3(BJ)": 35.8, "ωB97M-V in C-PCM": 47.6}, "energy_without_thermal_terms_by_ωB97M-V_kJ_per_mol": -21.8, "centre": "Si2", "centre's_charge": 1.31, "centre's_neighbours": [{"atoms": "Si2–H5", "group": "H, which leaves", "length_ang": 1.484, "bond_order": 0.84, "charge": -0.2}, {"atoms": "Si2–F1", "group": "F", "length_ang": 1.707, "bond_order": 0.49, "charge": -0.65, "hydrogen_bonds_accepted": 0, "angle_from_the_leaving_atom": 93}, {"atoms": "Si2–F3", "group": "F", "length_ang": 1.68, "bond_order": 0.54, "charge": -0.58, "hydrogen_bonds_accepted": 1, "angle_from_the_leaving_atom": 117}, {"atoms": "Si2–Si4", "group": "SiH₃", "length_ang": 2.356, "bond_order": 0.92, "charge": 0.3, "angle_from_the_leaving_atom": 129}, {"atoms": "Si2–O6", "group": "O(O)", "length_ang": 1.863, "bond_order": 0.46, "charge": -0.49, "hydrogen_bonds_accepted": 1, "angle_from_the_leaving_atom": 81}]}, {"point": "saddle 2", "what": "Between the two ends of its descents, H5–O6 forms, Si2–H5 breaks, O6–O7 breaks and H24 moves from O12 to O10.", "unstable_mode_per_cm": "533i", "that_mode_mostly_changes": ["H5–O6", "O6–O7"], "free_energy_at_25_C_kJ_per_mol": {"ωB97M-V": 77.7, "PBE0-D3(BJ)": 58.4, "r²SCAN-D4": 26.9, "LC-ωPBE-D3(BJ)": 91.1, "ωB97M-V in C-PCM": 88.1}, "energy_without_thermal_terms_by_ωB97M-V_kJ_per_mol": 28.7, "centre": "Si2", "centre's_charge": 1.38, "centre's_neighbours": [{"atoms": "Si2–H5", "group": "H, which leaves", "length_ang": 1.57, "bond_order": 0.59, "charge": -0.2}, {"atoms": "Si2–F1", "group": "F", "length_ang": 1.674, "bond_order": 0.54, "charge": -0.59, "hydrogen_bonds_accepted": 1, "angle_from_the_leaving_atom": 91}, {"atoms": "Si2–F3", "group": "F", "length_ang": 1.67, "bond_order": 0.53, "charge": -0.63, "hydrogen_bonds_accepted": 0, "angle_from_the_leaving_atom": 161}, {"atoms": "Si2–Si4", "group": "SiH₃", "length_ang": 2.349, "bond_order": 0.9, "charge": 0.3, "angle_from_the_leaving_atom": 98}, {"atoms": "Si2–O6", "group": "O(O)", "length_ang": 1.705, "bond_order": 0.66, "charge": -0.53, "hydrogen_bonds_accepted": 0, "angle_from_the_leaving_atom": 67}], "other_changing_bonds": [{"atoms": "H5–O6", "length_ang": 1.804, "bond_order": 0.17}, {"atoms": "O6–O7", "length_ang": 1.645, "bond_order": 0.71}]}, {"point": "the products' complex", "molecules": "Si₂H₄OF₂ + C₂H₄O₂ + HF + 3 H₂O", "free_energy_at_25_C_kJ_per_mol": {"ωB97M-V": -444.0, "PBE0-D3(BJ)": -439.5, "r²SCAN-D4": -439.8, "LC-ωPBE-D3(BJ)": -445.5, "ωB97M-V in C-PCM": -439.0}, "energy_without_thermal_terms_by_ωB97M-V_kJ_per_mol": -505.8, "centre": "Si2", "centre's_charge": 1.62, "centre's_neighbours": [{"atoms": "Si2–H5", "group": "H(O), which leaves", "length_ang": 3.012, "bond_order": 0, "charge": 0.4}, {"atoms": "Si2–F1", "group": "F", "length_ang": 1.621, "bond_order": 0.62, "charge": -0.59, "hydrogen_bonds_accepted": 0}, {"atoms": "Si2–F3", "group": "F", "length_ang": 1.615, "bond_order": 0.62, "charge": -0.58, "hydrogen_bonds_accepted": 0}, {"atoms": "Si2–Si4", "group": "SiH₃", "length_ang": 2.337, "bond_order": 0.92, "charge": 0.33}, {"atoms": "Si2–O6", "group": "OH", "length_ang": 1.62, "bond_order": 0.8, "charge": -0.9, "hydrogen_bonds_accepted": 0}]}], "barrier": {"at_25_C_kJ_per_mol": {"ωB97M-V": 77.7, "PBE0-D3(BJ)": 58.4, "r²SCAN-D4": 26.9, "LC-ωPBE-D3(BJ)": 91.1, "ωB97M-V in C-PCM": 88.1}, "range_over_the_methods_kJ_per_mol": 64.2, "that_range_as_percent_of_ωB97M-V's_barrier": 83, "by_ωB97M-V_it_runs": "from the separate reactants to saddle 2", "its_parts_by_ωB97M-V_kJ_per_mol": {"energy_in_a_vacuum": 51.6, "the_continuum": -22.9, "zero_point_energy": -1.0, "thermal_enthalpy": 0.0, "minus_T_times_entropy": 50.0}, "the_same_rise_by_the_structures'_B3LYP-D4_kJ_per_mol": 57.8}, "rates": [{"celsius": 25, "barrier_by_ωB97M-V_kJ_per_mol": 77.7, "log10_of_the_rate_per_second_with_1_mol_per_L_of_etchant_with_its_parts_together": {"ωB97M-V": -0.8, "PBE0-D3(BJ)": 2.6, "r²SCAN-D4": 8.1, "LC-ωPBE-D3(BJ)": -3.2, "ωB97M-V in C-PCM": -2.6}}, {"celsius": 80, "barrier_by_ωB97M-V_kJ_per_mol": 87.7, "log10_of_the_rate_per_second_with_1_mol_per_L_of_etchant_with_its_parts_together": {"ωB97M-V": -0.1, "PBE0-D3(BJ)": 2.7, "r²SCAN-D4": 7.4, "LC-ωPBE-D3(BJ)": -2.1, "ωB97M-V in C-PCM": -1.6}}], "other_minima": [{"point": "intermediate 2", "what": "an adduct", "molecules": "Si₂H₄F₃⁻ + C₂H₄O₃ + H₃O⁺ + 2 H₂O", "free_energy_at_25_C_kJ_per_mol": {"ωB97M-V": 10.3, "PBE0-D3(BJ)": 12.5, "r²SCAN-D4": 7.9, "LC-ωPBE-D3(BJ)": 11.0, "ωB97M-V in C-PCM": 28.8}, "energy_without_thermal_terms_by_ωB97M-V_kJ_per_mol": -54.2, "centre": "Si2", "centre's_charge": 1.34, "centre's_neighbours": [{"atoms": "Si2–H5", "group": "H, which leaves", "length_ang": 1.478, "bond_order": 0.87, "charge": -0.2}, {"atoms": "Si2–F1", "group": "F", "length_ang": 1.765, "bond_order": 0.44, "charge": -0.63, "hydrogen_bonds_accepted": 1, "angle_from_the_leaving_atom": 89}, {"atoms": "Si2–F3", "group": "F", "length_ang": 1.766, "bond_order": 0.44, "charge": -0.62, "hydrogen_bonds_accepted": 1, "angle_from_the_leaving_atom": 89}, {"atoms": "Si2–Si4", "group": "SiH₃", "length_ang": 2.35, "bond_order": 0.93, "charge": 0.3, "angle_from_the_leaving_atom": 130}, {"atoms": "Si2–F11", "group": "F", "length_ang": 1.672, "bond_order": 0.55, "charge": -0.58, "hydrogen_bonds_accepted": 1, "angle_from_the_leaving_atom": 115}]}], "net_reaction": {"about": "That bond's reaction with the neutral reagent, between separate molecules in the continuum with no explicit water, each at 1 mol/L but for water, which is pure. The path's own products may differ from these, as by taking up water. Against eight measured equilibria, ωB97M-V's net reactions are 28 kJ/mol (109%) too favourable for the four in which HF replaces a borate's OH, and 6 (47%) off on average for the rest.", "smiles": "CC(=O)OO + F[SiH](F)[SiH3] >> CC(=O)O + O[Si](F)(F)[SiH3]", "free_energy_at_25_C_kJ_per_mol": {"ωB97M-V": -458.3, "PBE0-D3(BJ)": -449.0, "r²SCAN-D4": -445.9, "LC-ωPBE-D3(BJ)": -459.6, "CCSD(T)": -467.3, "ωB97M-V in C-PCM": -454.2}, "energy_without_thermal_terms_by_ωB97M-V_kJ_per_mol": -465.2}, "other_saddles_or_held_points": {"about": "These are the structures' own B3LYP-D4 energies, with no thermal terms, above the reactants' complex. None is on the paths above.", "list": [{"between": ["the reactants' complex", "intermediate 2"], "is_a_saddle": true, "energy_kJ_per_mol": 21.4, "changing_bonds_ang": ["Si–F 2.39", "F–H 1.11", "O–H 1.25"]}]}, "starts_in_the_search": 7753, "series": ["Si–H, with F or SiH₃ on the centre, in which what changes is the number of SiH₃ groups on the centre", "Si(SiH₃)–H, with H or F on the centre, in which what changes is the number of F groups on the centre", "Si(SiH₃)F₂–H with each etchant"], "structures_ang": {"the separate cluster": ["F 0.744 1.172 1.769", "Si -0.167 1.025 0.436", "F 0.447 2.118 -0.592", "Si 0.087 -1.126 -0.465", "H -1.520 1.492 0.795", "H -0.664 -1.192 -1.743", "H 1.530 -1.375 -0.700", "H -0.457 -2.113 0.500"], "the reactants' complex": ["F -1.386 2.925 1.167", "Si -0.292 2.549 0.015", "F -0.004 4.014 -0.640", "Si 1.647 1.783 1.080", "H -1.037 1.784 -0.993", "O -0.874 -0.101 0.741", "O -0.646 -1.040 1.791", "C 0.217 -2.021 1.441", "C 0.500 -2.915 2.608", "O 0.698 -2.127 0.331", "F -1.723 -0.915 -2.881", "O -2.994 -0.933 -0.494", "O 1.399 1.765 -2.147", "O 0.529 -0.826 -2.105", "H 2.692 2.836 0.992", "H 1.347 1.527 2.512", "H 2.154 0.542 0.454", "H -1.734 -0.433 0.310", "H -0.220 -2.767 3.422", "H 1.513 -2.679 2.971", "H 0.490 -3.958 2.265", "H -3.713 -0.281 -0.469", "H -2.663 -0.923 -1.421", "H 0.868 0.105 -2.096", "H -0.728 -0.861 -2.543", "H 1.046 2.232 -2.922", "H 2.361 1.872 -2.213", "H 0.552 -1.153 -1.175"], "saddle 1": ["F -2.195 0.258 3.497", "Si -0.985 0.265 2.333", "F -1.979 0.850 1.147", "Si -0.646 -2.059 2.267", "H -0.145 1.294 2.977", "O 0.529 0.485 0.967", "O 0.318 -0.340 -0.190", "C 1.452 -0.894 -0.694", "C 2.754 -0.603 -0.035", "O 1.278 -1.593 -1.677", "F -0.642 2.610 -2.121", "O -1.358 -1.384 -2.698", "O -2.193 0.902 -1.645", "O 0.824 2.680 -0.001", "H -1.585 -2.660 1.282", "H -0.946 -2.638 3.602", "H 0.740 -2.430 1.889", "H 0.683 1.574 0.504", "H 2.949 0.480 -0.062", "H 3.548 -1.146 -0.559", "H 2.712 -0.902 1.023", "H -1.368 1.804 -1.915", "H -1.321 -1.359 -3.667", "H -0.429 -1.516 -2.406", "H -1.881 0.034 -2.047", "H -2.167 0.779 -0.675", "H 1.757 2.805 -0.241", "H 0.296 2.702 -0.854"], "intermediate 1": ["F -2.159 0.203 3.420", "Si -0.911 0.214 2.254", "F -1.977 0.814 1.103", "Si -0.721 -2.134 2.221", "H -0.120 1.214 3.014", "O 0.491 0.454 1.051", "O 0.292 -0.358 -0.128", "C 1.422 -0.851 -0.666", "C 2.727 -0.556 -0.012", "O 1.263 -1.513 -1.683", "F -0.400 2.633 -2.087", "O -1.361 -1.327 -2.564", "O -2.124 0.843 -1.571", "O 0.879 2.800 -0.111", "H -1.732 -2.713 1.292", "H -0.989 -2.704 3.570", "H 0.618 -2.612 1.786", "H 0.768 1.937 0.389", "H 2.897 0.531 -0.002", "H 3.527 -1.062 -0.564", "H 2.704 -0.892 1.035", "H -1.451 1.560 -1.816", "H -1.388 -1.310 -3.534", "H -0.412 -1.458 -2.319", "H -1.801 -0.071 -1.995", "H -2.090 0.759 -0.586", "H 1.827 2.881 -0.309", "H 0.217 2.718 -1.186"], "saddle 2": ["F -0.027 -2.218 -1.657", "Si 1.193 -1.928 -0.549", "F 0.216 -2.407 0.719", "Si 2.782 -3.656 -0.467", "H 1.937 -1.006 -1.579", "O 1.542 -0.376 0.065", "O 1.232 -0.112 1.659", "C 0.130 0.550 1.849", "C -0.189 0.791 3.298", "O -0.613 0.948 0.940", "F -2.245 3.417 -1.202", "O -0.307 1.703 -1.520", "O -0.902 -0.095 -3.194", "O -2.612 2.735 1.053", "H 2.272 -4.906 0.159", "H 3.257 -3.982 -1.840", "H 3.962 -3.196 0.317", "H -3.477 2.312 1.180", "H -0.313 1.874 3.451", "H 0.590 0.400 3.963", "H -1.151 0.302 3.519", "H -0.549 0.970 -2.222", "H -0.377 -0.017 -4.007", "H -0.305 1.289 -0.596", "H -1.034 2.391 -1.510", "H -0.622 -0.939 -2.785", "H -1.931 2.017 1.163", "H -2.460 3.141 -0.208"], "the products' complex": ["F -0.279 0.937 3.925", "Si -0.202 0.769 2.315", "F -1.754 0.954 1.908", "Si 1.160 2.446 1.423", "H -1.084 -1.989 1.486", "O 0.221 -0.777 2.078", "O 1.473 0.098 -1.870", "C 0.378 0.820 -1.719", "C 0.138 1.810 -2.817", "O -0.353 0.700 -0.736", "F 0.066 -3.691 -0.381", "O -2.709 -0.807 -0.788", "O 1.755 -1.652 0.101", "O -1.609 -2.578 0.902", "H 0.329 3.412 0.667", "H 1.835 3.147 2.544", "H 2.180 1.836 0.541", "H 0.856 -1.048 1.353", "H 0.829 2.657 -2.667", "H 0.361 1.368 -3.798", "H -0.894 2.180 -2.779", "H 1.589 -0.549 -1.107", "H -1.973 -0.159 -0.806", "H -3.465 -0.321 -0.424", "H 2.665 -1.910 0.317", "H 1.275 -2.482 -0.134", "H -2.092 -1.950 0.292", "H -0.698 -3.221 0.174"], "intermediate 2": ["F 2.216 -1.896 0.813", "Si 1.671 -1.503 -0.819", "F 1.094 -1.192 -2.459", "Si 2.539 0.664 -0.554", "H 2.325 -2.733 -1.313", "O -0.613 0.496 -3.481", "O -1.755 0.079 -2.728", "C -1.864 0.701 -1.532", "C -3.071 0.217 -0.792", "O -1.056 1.519 -1.139", "F 0.086 -1.687 -0.320", "O 1.357 -1.049 3.200", "O -1.110 1.888 1.566", "O -0.820 -0.580 1.996", "H 1.932 1.294 0.651", "H 2.307 1.564 -1.715", "H 4.009 0.598 -0.317", "H 0.089 -0.124 -3.139", "H -3.578 1.081 -0.341", "H -2.723 -0.440 0.021", "H -3.755 -0.340 -1.442", "H 0.041 -0.730 2.563", "H 1.812 -0.242 3.489", "H -1.087 1.914 0.579", "H -0.329 2.385 1.858", "H -0.623 -0.984 1.118", "H 1.836 -1.349 2.393", "H -0.929 0.451 1.844"]}, "run_times": ["search by a learned potential (OrbMol-v2) plus a model of solvation (28 atoms): 563 s on 32 vCPUs (Intel Xeon).", "convergence of saddles, with the descents to their ends, by B3LYP-D4 in C-PCM water, in PySCF, 3 runs (28 atoms): 714 to 1,395 s each on 8 vCPUs (AMD EPYC, Intel Xeon).", "relaxation of the lowest candidates by B3LYP-D4 in C-PCM water, in PySCF, 5 runs (28 atoms): 102 to 989 s each on 8 vCPUs (AMD EPYC, Intel Xeon).", "vibrations by B3LYP-D4 in C-PCM water, in PySCF, 6 runs (28 atoms): 624 to 831 s each on 32 vCPUs (AMD EPYC).", "search by a learned potential (OrbMol-v2) plus a model of solvation, 4 runs (8 to 9 atoms): 15 to 279 s each on 4 vCPUs (AMD EPYC).", "relaxation of the lowest candidates by B3LYP-D4 in C-PCM water, in PySCF, 5 runs (8 to 20 atoms): 29 to 468 s each on 4 vCPUs (AMD EPYC).", "vibrations by B3LYP-D4 in C-PCM water, in PySCF, 4 runs (8 to 9 atoms): 50 to 85 s each on 4 vCPUs (AMD EPYC).", "search by a learned potential (OrbMol-v2) plus a model of solvation (20 atoms): 1,059 s on 16 vCPUs (AMD EPYC).", "vibrations by B3LYP-D4 in C-PCM water, in PySCF (20 atoms): 291 s on 16 vCPUs (AMD EPYC).", "def2-TZVPD single points in PySCF, in four functionals in SMD water, and in ωB97M-V also in C-PCM and a vacuum, 6 runs (28 atoms): 659 to 1,000 s each on 8 vCPUs (AMD EPYC, Intel Xeon).", "def2-TZVPD single points in PySCF, in four functionals in SMD water, and in ωB97M-V also in C-PCM and a vacuum, 5 runs (8 to 20 atoms): 44 to 372 s each on 4 vCPUs (AMD EPYC)."]}